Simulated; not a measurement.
{"formula": "Ca3Hf2ZrAs6", "space_group": "C2/m", "property": "electric field gradients and quadrupole couplings", "method": {"name": "r²SCAN", "program": "dft", "known_error": "In our tests on 74 crystals, 83 quadrupole couplings of various elements lay typically 10% from the measured ones, and within 25% four times in five, though small ones can be far off."}, "notes": ["The gradients are for atoms at rest. Vzz is the tensor's principal value of largest size. A coupling is the size of eQVzz/h, for the isotope's tabulated quadrupole moment Q (Stone, IAEA, INDC(NDS)-0833, 2021). A site's number counts its element's sites in the structure's order.", "Spin–orbit coupling is left out, which can move the gradients at and beside Hf. In our tests it moved some heavy elements' by next to nothing, and Bi's in Bi₂Se₃ by over half."], "caution": "Some of these results are doubtful; see the notes after them.", "structure": {"cell": {"a": 6.836, "b": 11.848, "c": 7.149, "beta": 108.61}, "sites": [["Ca", "2a", 0, 0, 0], ["Ca", "4g", 0, 0.3342, 0], ["Hf", "4h", 0, 0.1668, 0.5], ["Zr", "2d", 0, 0.5, 0.5], ["As", "4i", 0.2392, 0, 0.7245], ["As", "8j", 0.2428, 0.3322, 0.7248]], "relaxed_in": "r²SCAN", "starting_structure": "a calculated one from the Alexandria database"}, "values": {"sites": {"Ca1": {"Vzz_1e21_V_per_m2": -0.21, "asymmetry": 0.42, "isotope": "43Ca", "quadrupole_coupling_size_MHz": 0.207, "highest_NQR_line_MHz": 0.043}, "Ca2": {"Vzz_1e21_V_per_m2": 0.12, "asymmetry": 0.84, "isotope": "43Ca", "quadrupole_coupling_size_MHz": 0.119, "highest_NQR_line_MHz": 0.024}, "Hf": {"Vzz_1e21_V_per_m2": -4.86, "asymmetry": 0.0, "isotope": "177Hf", "quadrupole_coupling_size_MHz": 396, "highest_NQR_line_MHz": 84.9}, "Zr": {"Vzz_1e21_V_per_m2": -1.91, "asymmetry": 0.01, "isotope": "91Zr", "quadrupole_coupling_size_MHz": 8.11, "highest_NQR_line_MHz": 2.43}, "As1": {"Vzz_1e21_V_per_m2": -1.57, "asymmetry": 0.2, "Vzz_axis": "at 56° to its shortest bond (to Hf)", "isotope": "75As", "quadrupole_coupling_size_MHz": 11.8, "highest_NQR_line_MHz": 5.94}, "As2": {"Vzz_1e21_V_per_m2": -1.55, "asymmetry": 0.15, "Vzz_axis": "at 55° to its shortest bond (to Hf)", "isotope": "75As", "quadrupole_coupling_size_MHz": 11.7, "highest_NQR_line_MHz": 5.85}}}, "ground_state": {"method": "r²SCAN", "program": "dft", "energy_above_hull_meV_per_atom": 0, "magnetic_order": "none"}, "notes_on_the_results": {"notes": ["By Löwdin's projections, As1's p orbital along the axis of Vzz holds 1.37 electrons, and the two across it 1.35 each on average; As2's p orbital along the axis of Vzz holds 1.37 electrons, and the two across it 1.35 each on average. These counts move charge from anions to cations, so they compare only between sites with like neighbours, and to about 0.03 electron. In our tests an imbalance of under 0.2 electron followed the gradient poorly.", "At Ca1, Ca2, Hf and Zr, a coarser mesh of k-points may change the gradient by up to a quarter, or by 0.04 × 10²¹ V/m² where it is small.", "Where the asymmetry is near 1, Vzz's sign and axis say little."]}, "run_times": {"this_property": ["r²SCAN single point with electric field gradients, 2 runs (12 atoms): 19 s (360 k-points) and 35 s (800 k-points) on 16 vCPUs (AMD EPYC).", "r²SCAN single point (12 atoms, 360 k-points): 27 s on 16 vCPUs (AMD EPYC).", "Together these used 22 vCPU-minutes."]}}